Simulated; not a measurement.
{"formula": "La4Pd3Sn", "space_group": "Pmm2", "property": "orbital make-up of the electronic states", "method": {"name": "r²SCAN, with Löwdin's projections of the states", "program": "our DFT code", "known_error": "In our tests on 61 crystals, our DFT code and VASP agreed within 0.05 eV on a centre and 1 point on a share nine times in ten, but another choice of orbitals often changes a share by 10 to 60% of itself, and typically moves a centre by 0.1 eV, or by 0.3 for an early metal's d and 0.7 for a metal's p."}, "notes": ["Our DFT code projects the states on free atoms' orbitals, made orthogonal by Löwdin's method, and our own script averages over energy, so counts and shares are approximate.", "A shell's centre is the mean energy of the middle 80% of its filled states, over all its element's atoms, and its marks are the means around their 10% and 90% points. Its count includes its share of the bonds, so a formally empty shell has one too.", "Energies are from the Fermi level, and states are counted down to −12 eV, or −17 for La 5d, Sn 5s and Sn 5p. A shell may have gaps between its marks, so its centre is a mean and needn't be a level. Weight in a distant band can pull a mark far out, and the centre too.", "Densities of states are of both spins, and are converged to about 5%, except beside narrow peaks and in dips. Those at the Fermi level are averaged over about 0.1 eV, so beside a steep edge they take in its tail.", "The rest of the states lies in shells that aren't named, such as most elements' outer s, or in no orbital, as between the atoms. Most metals' empty p shells aren't projected on, so their neighbours' counts and shares take in part of that weight.", "The d shell of La is wide enough to take in part of the neighbours' states, so its weight in the filled states and at the Fermi level can be too high.", "The f shell of La is empty in the free atom, so its count is mixed in from other states, and its weight in the filled states and at the Fermi level depends much on the projection.", "These states are calculated without spin–orbit coupling, which would split Sn 5p."], "structure": {"cell": {"a": 4.215, "b": 4.647, "c": 11.208}, "sites": [["La", "1a", 0, 0, 0], ["La", "1b", 0, 0.5, 0.2943], ["La", "1c", 0.5, 0, 0.5106], ["La", "1d", 0.5, 0.5, 0.7669], ["Pd", "1a", 0, 0, 0.7241], ["Pd", "1b", 0, 0.5, 0.5607], ["Pd", "1c", 0.5, 0, 0.2352], ["Sn", "1d", 0.5, 0.5, 0.0679]], "relaxed_in": "r²SCAN", "starting_structure": "a calculated one from the Alexandria database"}, "values": {"filled_shells": {"La 5d": {"electrons_per_atom": 2.0, "centre_eV": -2.02, "lower_mark_eV": -4.3, "upper_mark_eV": -0.3}, "La 4f": {"electrons_per_atom": 0.2, "centre_eV": -1.89, "lower_mark_eV": -3.8, "upper_mark_eV": -0.2}, "Pd 4d": {"electrons_per_atom": 9.2, "centre_eV": -3.3, "lower_mark_eV": -4.0, "upper_mark_eV": -2.5}, "Sn 5s": {"electrons_per_atom": 1.3, "centre_eV": -7.34, "lower_mark_eV": -7.8, "upper_mark_eV": -4.8}, "Sn 5p": {"electrons_per_atom": 2.9, "centre_eV": -1.87, "lower_mark_eV": -3.6, "upper_mark_eV": -0.6}}, "states_at_the_fermi_level_per_eV_per_atom": 0.67, "mean_states_per_eV_per_atom_in_ranges_from_the_fermi_level": {"−1.5 to 0 eV": 0.62, "−0.3 to 0 eV": 0.53, "0 to 0.3 eV": 0.96, "0 to 1.5 eV": 1.17}, "shares_at_the_fermi_level_percent": {"La 5d": 64, "La 4f": 7, "Pd 4d": 5, "Sn 5p": 5, "the rest": 19}, "states_at_the_fermi_level_per_eV_per_atom_of_its_element": {"La 5d": 0.86, "La 4f": 0.088, "Pd 4d": 0.093, "Sn 5s": 0.021, "Sn 5p": 0.26}}, "ground_state": {"method": "r²SCAN", "program": "our DFT code", "energy_above_hull_meV_per_atom": 54, "magnetic_order": "none"}, "notes_on_the_results": {"notes": ["Within 1.5 eV of the Fermi level the density of states, per eV and atom and averaged over about 0.1 eV, is highest (1.56) at +0.90 eV. Within 1.5 eV of the Fermi level it is lowest (0.47) at −0.35 eV."]}, "run_times": {"this_property": ["Our DFT code, r²SCAN single point with density of states (8 atoms, 288 k-points, 1,344-point k-mesh for the density of states): 40 s on 16 vCPUs (AMD EPYC)."]}}